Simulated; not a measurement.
{"formula": "Sr3CaO4", "space_group": "Pm-3m", "property": "electronic permittivity and Born charges", "method": {"name": "HSE06 perturbation theory, with the ions held, on the structure from r²SCAN", "program": "dft", "known_error": "In our tests of HSE06 on 19 crystals without moments, the electronic permittivity was typically 2% from the measured one, and at worst 35% too low."}, "notes": ["The indices and the reflectance, at normal incidence, hold well below the gap and above the vibrations, and the polarisability is by Clausius and Mossotti's relation.", "Tensors have x along a and y in the plane of a and b, and a Born tensor is that of the atom at its site's listed position, with a row for each direction of the field. An element's sites are numbered in the structure's order.", "The structure's stability wasn't tested in HSE06.", "The remaining notes are on the crystal's structure and ground state.", "The gap in r²SCAN is typically 20 to 30% too narrow, by our tests."], "caution": "The crystal's structure or ground state is in some doubt; see the notes after the results.", "values": {"electronic_permittivity": 3.37, "refractive_index": 1.83, "principal_refractive_indices": [1.835, 1.835, 1.835], "birefringence": 0.0, "reflectance_below_the_gap": 0.087, "electronic_polarisability_Å3_per_formula_unit": 13.8, "electronic_permittivity_tensor": [[3.37, 0, 0], [0, 3.37, 0], [0, 0, 3.37]], "born_charges_e": [{"site": "Sr", "mean": 2.4, "tensor": [[2.43, 0, 0], [0, 2.38, 0], [0, 0, 2.38]]}, {"site": "Ca", "mean": 2.33}, {"site": "O1", "mean": -2.41}, {"site": "O2", "mean": -2.37, "tensor": [[-2.29, 0, 0], [0, -2.42, 0], [0, 0, -2.42]]}]}, "structure": {"cell": {"a": 5.082}, "sites": [["Sr", "3c", 0, 0.5, 0.5], ["Ca", "1a", 0, 0, 0], ["O", "1b", 0.5, 0.5, 0.5], ["O", "3d", 0.5, 0, 0]], "relaxed_in": "r²SCAN", "starting_structure": "a calculated one from the Materials Project"}, "ground_state": {"method": "r²SCAN", "program": "dft", "energy_above_hull_meV_per_atom": 37, "magnetic_order": "none"}, "notes_on_the_results": {"notes": ["The remaining notes are on the crystal's structure and ground state.", "Another structure of this formula, one from Alexandria in space group Cmmm, lies 11 meV per atom below the crystal."]}, "run_times": {"this_property": ["HSE06 single point (8 atoms, 3×3×3 k-mesh): 7 s on 16 vCPUs (Intel Xeon).", "HSE06 DFPT permittivity and Born charges with their ground state (8 atoms, 3×3×3 k-mesh, further k-points of its own for the field's response): 39 s on 16 vCPUs (Intel Xeon).", "Together these used 12 vCPU-minutes."]}}